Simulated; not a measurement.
{"material": "Fm-3m ZrC(100) on P4₂/mnm TaO₂(100)", "family": "joints between two conductors", "design": {"substrate": "TaO2", "film": "ZrC", "fit": 1}, "method": "One abrupt interface between two stoichiometric slabs in vacuum, at 0 K, with the film strained to the substrate. Indices are on the axes of each space group's standard setting. Each crystal was relaxed beforehand in r²SCAN+rVV10 in VASP. The learned potential PET-MAD ranked its faces and endings, and with D3 chose the arrangement, and but for magnetic metals and some other magnets set the film's thinning and inner displacements and each slab's far face, which DFT holds as they are. r²SCAN+rVV10 in our DFT code (PAW, 480 eV, dipole correction) relaxed up to 6 Å on each side of the interface, and the same atoms of each slab alone, for up to three pairs of endings. The values are those of the pair with the highest work of separation less the cost of its two cuts, which is the potential's less what the bare slabs gain in DFT.", "check_against_measurements": {"summary": "The works were compared with published values for 30 pairs. The 6 pairs of solid elements, whose values rest on estimated surface energies, were 0.27 J/m² off (root mean square), but the 24 of a metal on a carbide, nitride or boride, mostly measured as liquid drops and then raised by 28% (the median by which the solid metals' calculated surface energies exceed their liquids' measured surface tensions), were 1.3 J/m² too high on average, and their differences hardly beat predicting none (1.15 against 1.26 J/m²). The work functions of 41 faces, nearly all of elements, were 0.31 eV off, and 0.11 eV too low on average. Works between other compounds, and the distance, are unchecked. About a fifth of the library was added after this comparison: most of its magnets, ordered alloys and semimetals, every crystal of over 24 atoms, and those with Pr, Nd or a noble gas.", "properties": {"work of separation": {"bar": "missed, with an error in a change of 1.18 J/m², against a bar of 0.45 and 1.44 for predicting no change", "least_change_taken_as_resolved": "1.45 J/m²"}, "contact potential": {"bar": "missed, with an error in a change of 0.41 eV, against a bar of 0.30 and 0.82 for predicting no change", "least_change_taken_as_resolved": "0.45 eV"}}}, "warnings": ["Nothing tests how far the two crystals would react in time, or whether this interface could be grown. Other faces, endings or oxygen contents can give very different values."], "caution": "Some of these results are doubtful; see the notes after them.", "substrate": {"formula": "TaO2", "space_group": "P4_2/mnm", "lattice_lengths_A": [4.948, 4.948, 2.853], "face": "(100)", "cells_in_the_ending": 1, "outer_planes_before_relaxing": "O, Ta at 1.1 Å, O at 2.1 Å, O at 2.5 Å", "on_the_relaxed_bare_face": "each element's outermost atom lies at a depth of 0.0 Å for O and 1.4 Å for Ta", "bare_work_function_eV": 4.67}, "film": {"formula": "ZrC", "space_group": "Fm-3m", "lattice_lengths_A": [4.705, 4.705, 4.705], "face": "(100)", "cells_in_the_ending": 1, "outer_planes_before_relaxing": "ZrC, ZrC at 2.4 Å", "on_the_relaxed_bare_face": "each element's outermost atom lies at a depth of 0.0 Å for C and 0.1 Å for Zr", "note": "The lattice lengths are the unstrained crystal's, and the bare levels the strained film's.", "bare_work_function_eV": 3.97}, "fit": "9 cells of ZrC(100) on 7 of TaO₂(100), with [011] along [013], in 98.8 Å² and 195 atoms; the film is strained by +3.8% and −4.4% in the plane and +0.5% along its normal", "values": {"work_of_separation_J_per_m2": 2.1, "shortest_distance_across_A": 2.03, "contact_potential_eV": -0.7}, "standard_errors": {}, "definitions": {"work_of_separation_J_per_m2": "The energy to part the interface into two relaxed slabs, with the film still strained.", "shortest_distance_across_A": "The shortest distance between an atom of the substrate and one of the film.", "contact_potential_eV": "The film's work function less the substrate's, on the bare faces that join."}, "search": ["the learned potential PET-MAD, with D3's dispersion, relaxed 32 placings, and has a work of separation of 1.69 J/m² for this one", "TaO₂ ends, before relaxing and in one cell of its face, in O, Ta at 1.1 Å, O at 2.1 Å, O at 2.5 Å", "ZrC ends, before relaxing and in one cell of its face, in ZrC, ZrC at 2.4 Å"], "other_endings": [], "bonding": "shortest distance across 2.03 Å (C–Ta, the film's atom first); contacts within 1.17 times their covalent radii and 0.7 Å of both atoms' shortest: C–Ta 6.1 per nm² at 2.03–2.47 Å, Zr–O 8.1 per nm² at 2.14–2.56 Å", "structure": {"cell_A": [[-8.56, 4.948, 0.0], [-2.853, -9.896, 0.0], [0.0, 0.0, 38.4]], "symbols": "O Ta O O Ta O O Ta O O Ta O O Ta O O Ta O O Ta O O Ta O O Ta O O Ta O O Ta O O Ta O O Ta O O Ta O O Ta O O Ta O O Ta O O Ta O O Ta O O Ta O O Ta O O Ta O O Ta O O Ta O O Ta O O Ta O O Ta O O Ta O O Ta O O Ta O O Ta O O Ta O O Ta O O Ta O O Ta O Zr C Zr C Zr C Zr C Zr C Zr C Zr C Zr C Zr C Zr C Zr C Zr C Zr C Zr C Zr C Zr C Zr C Zr C Zr C Zr C Zr C Zr C Zr C Zr C Zr C Zr C Zr C Zr C Zr C Zr C Zr C Zr C Zr C Zr C Zr C Zr C Zr C Zr C Zr C Zr C Zr C Zr C Zr C Zr C Zr C", "substrate_atoms": 105, "positions_from_the_learned_potential_A": [[-7.13, -4.56, 7.61], [-8.56, -5.0, 8.85], [-7.13, -1.33, 9.54], [-8.56, -3.67, 10.2], [-7.13, -2.49, 11.23], [-8.56, -1.33, 12.19], [-7.14, -3.85, 12.65], [-8.56, -4.95, 13.69], [-7.09, -1.11, 14.78], [-8.5, -3.59, 15.23], [-7.08, -2.44, 16.31], [-8.49, -1.0, 17.04], [-6.97, -4.07, 17.92], [-8.61, -4.91, 18.92], [-7.38, -0.24, 19.36], [-7.13, 0.39, 7.61], [-8.56, -0.05, 8.85], [-7.13, 3.62, 9.54], [-8.56, 1.28, 10.2], [-7.13, 2.45, 11.23], [-8.56, 3.62, 12.19], [-7.14, 1.1, 12.65], [-8.56, -0.0, 13.69], [-7.17, 3.84, 14.61], [-8.5, 1.38, 15.14], [-7.02, 2.59, 16.09], [-8.66, 2.7, 17.36], [-6.73, 1.21, 17.54], [-8.57, 0.66, 18.07], [-10.55, -5.01, 19.17], [-4.28, -4.56, 7.61], [-5.7, -5.0, 8.85], [-4.28, -1.33, 9.54], [-5.71, -3.67, 10.2], [-4.28, -2.49, 11.23], [-5.71, -1.33, 12.19], [-4.28, -3.85, 12.65], [-5.71, -4.95, 13.69], [-4.33, -1.09, 14.72], [-5.8, -3.62, 15.16], [-4.48, -2.53, 16.2], [-5.6, -1.47, 17.5], [-4.45, -3.99, 17.63], [-5.63, -5.33, 18.6], [-3.19, -1.88, 19.21], [-4.28, 0.39, 7.61], [-5.7, -0.05, 8.85], [-7.13, -6.28, 9.54], [-5.71, 1.28, 10.2], [-4.28, 2.45, 11.23], [-8.56, -6.28, 12.19], [-4.28, 1.1, 12.65], [-5.71, -0.0, 13.69], [-7.12, -6.01, 14.74], [-5.71, 1.49, 15.05], [-7.25, -7.34, 16.2], [-8.74, -6.04, 17.07], [-4.15, 0.99, 17.46], [-5.52, 0.12, 18.66], [-7.28, -6.44, 19.0], [-1.42, -4.56, 7.61], [-2.85, -5.0, 8.85], [-1.42, -1.33, 9.54], [-2.86, -3.67, 10.2], [-1.43, -2.49, 11.23], [-2.86, -1.33, 12.19], [-1.43, -3.85, 12.65], [-2.85, -4.95, 13.69], [-1.38, -1.2, 14.63], [-3.04, -3.48, 15.05], [-1.52, -2.59, 16.02], [-2.88, -1.53, 16.91], [-1.81, -4.16, 17.25], [-3.15, -3.86, 19.22], [-4.42, -8.5, 19.23], [-1.42, 0.39, 7.61], [-2.85, -0.05, 8.85], [-4.28, -6.28, 9.54], [-2.86, 1.28, 10.2], [-4.28, -7.44, 11.23], [-5.71, -6.28, 12.19], [-4.28, -8.79, 12.65], [-2.85, -0.0, 13.69], [-4.26, -6.11, 14.63], [-3.09, 1.52, 14.97], [-4.25, -7.82, 15.96], [-5.45, -6.63, 17.1], [-1.58, 0.57, 16.98], [-2.79, -0.07, 18.55], [-2.93, -5.92, 19.28], [-9.98, -4.56, 7.61], [-8.56, 4.9, 8.85], [-9.98, -1.33, 9.54], [-2.86, -8.61, 10.2], [-9.99, -2.49, 11.23], [-2.86, -6.28, 12.19], [-9.99, -3.85, 12.65], [0.0, 0.0, 13.69], [-9.99, -1.07, 14.78], [-2.56, -8.47, 15.1], [-9.74, -2.38, 16.21], [-2.88, -7.07, 17.15], [-9.38, -3.12, 18.19], [-2.59, -7.92, 19.22], [-1.11, -3.71, 19.51], [-7.63, -6.98, 30.71], [-4.29, 0.72, 30.79], [-4.3, 0.72, 28.41], [-7.63, -6.98, 28.45], [-7.62, -6.98, 26.08], [-4.29, 0.72, 26.08], [-4.3, 0.73, 23.85], [-7.62, -6.98, 23.61], [-7.62, -6.99, 21.16], [-4.26, 0.61, 20.3], [-6.68, 0.17, 30.71], [-6.2, -2.03, 30.79], [-6.2, -2.03, 28.41], [-6.68, 0.17, 28.45], [-6.67, 0.17, 26.08], [-6.2, -2.03, 26.08], [-6.16, -2.01, 23.75], [-6.64, 0.18, 23.75], [-6.82, 0.13, 21.45], [-6.16, -2.03, 21.41], [-8.58, -2.58, 30.71], [-8.1, -4.78, 30.79], [-8.1, -4.78, 28.41], [-8.58, -2.58, 28.45], [-8.58, -2.58, 26.08], [-8.1, -4.78, 26.08], [-8.12, -4.8, 23.74], [-8.57, -2.62, 23.7], [-8.5, -2.53, 21.49], [-8.16, -4.75, 20.95], [-4.78, -8.63, 30.71], [-1.44, -0.93, 30.79], [-1.44, -0.93, 28.41], [-4.78, -8.62, 28.45], [-4.77, -8.63, 26.08], [-1.44, -0.93, 26.08], [-1.47, -0.91, 23.73], [-4.8, -8.61, 23.7], [-4.82, -8.64, 21.35], [-1.43, -0.91, 21.41], [-3.83, -1.48, 30.71], [-3.34, -3.68, 30.79], [-3.34, -3.68, 28.41], [-3.83, -1.48, 28.45], [-3.82, -1.48, 26.08], [-3.34, -3.68, 26.08], [-3.34, -3.67, 23.76], [-3.82, -1.45, 23.68], [-3.84, -1.49, 21.32], [-3.35, -3.69, 21.32], [-5.73, -4.23, 30.71], [-5.25, -6.42, 30.79], [-5.25, -6.42, 28.41], [-5.73, -4.23, 28.45], [-5.72, -4.23, 26.08], [-5.25, -6.43, 26.08], [-5.29, -6.43, 23.69], [-5.72, -4.23, 23.69], [-5.67, -4.19, 21.43], [-5.34, -6.39, 21.25], [-10.48, -5.33, 30.71], [-7.15, 2.37, 30.79], [-7.15, 2.37, 28.41], [-10.48, -5.33, 28.45], [-10.48, -5.33, 26.08], [-7.15, 2.37, 26.08], [-7.1, 2.39, 23.73], [-10.45, -5.31, 23.69], [-10.59, -5.4, 21.34], [-7.12, 2.35, 21.36], [-0.97, -3.13, 30.71], [-9.05, -0.38, 30.79], [-9.05, -0.38, 28.41], [-0.97, -3.13, 28.45], [-0.97, -3.13, 26.08], [-9.05, -0.38, 26.08], [-9.05, -0.37, 23.81], [-0.99, -3.12, 23.76], [-0.9, -3.11, 21.5], [-9.06, -0.43, 21.57], [-2.87, -5.88, 30.71], [-2.39, -8.07, 30.79], [-2.39, -8.07, 28.41], [-2.87, -5.88, 28.45], [-2.87, -5.88, 26.08], [-2.39, -8.07, 26.08], [-2.41, -8.09, 23.75], [-2.89, -5.88, 23.76], [-2.81, -5.86, 21.5], [-2.38, -8.05, 21.25]], "relaxed_positions_A": [[-7.13, -4.56, 7.61], [-8.56, -5.0, 8.85], [-7.13, -1.33, 9.54], [-8.56, -3.67, 10.2], [-7.13, -2.49, 11.23], [-8.56, -1.33, 12.19], [-7.14, -3.85, 12.65], [-8.56, -4.95, 13.69], [-7.14, -1.15, 14.69], [-8.51, -3.54, 15.08], [-7.15, -2.43, 16.24], [-8.47, -0.96, 16.96], [-6.49, -4.6, 19.09], [-8.45, -4.98, 18.83], [-7.43, -0.4, 19.24], [-7.13, 0.39, 7.61], [-8.56, -0.05, 8.85], [-7.13, 3.62, 9.54], [-8.56, 1.28, 10.2], [-7.13, 2.45, 11.23], [-8.56, 3.62, 12.19], [-7.14, 1.1, 12.65], [-8.56, 0.0, 13.69], [-7.13, 3.85, 14.68], [-8.28, 1.38, 15.09], [-6.98, 2.57, 16.17], [-8.69, 2.51, 17.3], [-6.72, 1.25, 17.73], [-8.65, 0.64, 18.09], [-10.45, -4.94, 18.79], [-4.28, -4.56, 7.61], [-5.7, -5.0, 8.85], [-4.28, -1.33, 9.54], [-5.71, -3.67, 10.2], [-4.28, -2.49, 11.23], [-5.71, -1.33, 12.19], [-4.28, -3.85, 12.65], [-5.71, -4.95, 13.69], [-4.3, -1.01, 14.76], [-5.83, -3.54, 15.1], [-4.45, -2.49, 16.17], [-5.77, -1.32, 17.21], [-4.58, -3.84, 17.47], [-5.72, -6.41, 19.22], [-4.22, -1.74, 19.14], [-4.28, 0.39, 7.61], [-5.7, -0.05, 8.85], [-7.13, -6.28, 9.54], [-5.71, 1.28, 10.2], [-4.28, 2.45, 11.23], [-8.56, -6.28, 12.19], [-4.28, 1.1, 12.65], [-5.71, 0.0, 13.69], [-7.13, -6.05, 14.73], [-5.71, 1.45, 15.08], [-7.2, -7.44, 16.26], [-8.59, -5.99, 16.99], [-4.12, 0.8, 17.53], [-5.45, -0.02, 18.74], [-7.72, -6.83, 19.1], [-1.42, -4.56, 7.61], [-2.85, -5.0, 8.85], [-1.42, -1.33, 9.54], [-2.86, -3.67, 10.2], [-1.43, -2.49, 11.23], [-2.86, -1.33, 12.19], [-1.43, -3.85, 12.65], [-2.85, -4.95, 13.69], [-1.41, -1.31, 14.58], [-3.23, -3.45, 14.96], [-1.48, -2.91, 15.75], [-2.75, -1.8, 17.05], [-1.74, -4.4, 16.92], [-3.56, -3.72, 19.12], [-5.23, -8.35, 19.2], [-1.42, 0.39, 7.61], [-2.85, -0.05, 8.85], [-4.28, -6.28, 9.54], [-2.86, 1.28, 10.2], [-4.28, -7.44, 11.23], [-5.71, -6.28, 12.19], [-4.28, -8.79, 12.65], [-2.85, 0.0, 13.69], [-4.24, -6.16, 14.69], [-3.09, 1.49, 15.04], [-4.22, -7.91, 15.87], [-5.51, -6.79, 17.12], [-1.4, 0.56, 17.16], [-2.58, -0.39, 18.57], [-3.85, -5.72, 19.15], [-9.98, -4.56, 7.61], [-8.56, 4.9, 8.85], [-9.98, -1.33, 9.54], [-2.86, -8.61, 10.2], [-9.99, -2.49, 11.23], [-2.86, -6.28, 12.19], [-9.99, -3.85, 12.65], [0.0, 0.0, 13.69], [-9.98, -1.2, 14.65], [-2.5, -8.52, 15.14], [-9.74, -2.34, 16.11], [-2.67, -7.29, 17.36], [-8.34, -3.36, 17.64], [-3.16, -8.49, 18.94], [-1.64, -3.65, 19.21], [-8.21, -7.09, 30.6], [-4.87, 0.61, 30.68], [-4.87, 0.61, 28.3], [-8.21, -7.09, 28.34], [-8.2, -7.09, 25.97], [-4.87, 0.61, 25.97], [-4.89, 0.61, 23.66], [-8.2, -7.09, 23.53], [-8.27, -7.15, 21.22], [-4.99, 0.57, 20.88], [-7.26, 0.06, 30.6], [-6.77, -2.14, 30.68], [-6.77, -2.14, 28.3], [-7.26, 0.06, 28.34], [-7.25, 0.06, 25.97], [-6.77, -2.14, 25.97], [-6.76, -2.13, 23.66], [-7.24, 0.07, 23.64], [-7.3, 0.02, 21.34], [-6.77, -2.16, 21.39], [-9.16, -2.69, 30.6], [-8.68, -4.89, 30.68], [-8.68, -4.89, 28.3], [-9.16, -2.69, 28.34], [-9.15, -2.69, 25.97], [-8.68, -4.89, 25.97], [-8.69, -4.9, 23.63], [-9.16, -2.71, 23.57], [-9.1, -2.64, 21.35], [-8.66, -4.86, 20.99], [-5.35, -8.74, 30.6], [-2.02, -1.04, 30.68], [-2.02, -1.04, 28.3], [-5.35, -8.74, 28.34], [-5.35, -8.74, 25.97], [-2.02, -1.04, 25.97], [-2.02, -1.03, 23.66], [-5.35, -8.74, 23.58], [-5.38, -8.76, 21.33], [-2.0, -1.01, 20.89], [-4.4, -1.59, 30.6], [-3.92, -3.79, 30.68], [-3.92, -3.79, 28.3], [-4.4, -1.59, 28.34], [-4.4, -1.59, 25.97], [-3.92, -3.79, 25.97], [-3.91, -3.78, 23.66], [-4.38, -1.58, 23.6], [-4.44, -1.6, 21.32], [-3.92, -3.77, 21.15], [-6.31, -4.34, 30.6], [-5.82, -6.54, 30.68], [-5.82, -6.54, 28.3], [-6.3, -4.34, 28.34], [-6.3, -4.34, 25.97], [-5.82, -6.54, 25.97], [-5.83, -6.53, 23.62], [-6.3, -4.35, 23.6], [-6.33, -4.27, 21.33], [-5.77, -6.5, 21.26], [-11.06, -5.44, 30.6], [-7.72, 2.26, 30.68], [-7.73, 2.26, 28.3], [-11.06, -5.44, 28.34], [-11.05, -5.44, 25.97], [-7.72, 2.26, 25.97], [-7.71, 2.26, 23.64], [-11.05, -5.42, 23.52], [-11.05, -5.48, 21.22], [-7.73, 2.26, 21.25], [-1.55, -3.24, 30.6], [-9.63, -0.49, 30.68], [-9.63, -0.49, 28.3], [-1.55, -3.24, 28.34], [-1.54, -3.24, 25.97], [-9.63, -0.49, 25.97], [-9.62, -0.48, 23.66], [-1.55, -3.22, 23.6], [-1.42, -3.2, 21.35], [-9.63, -0.51, 21.36], [-3.45, -5.99, 30.6], [-2.97, -8.18, 30.68], [-2.97, -8.18, 28.3], [-3.45, -5.99, 28.34], [-3.45, -5.99, 25.97], [-2.97, -8.18, 25.97], [-2.97, -8.2, 23.64], [-3.44, -5.99, 23.58], [-3.32, -5.96, 21.33], [-2.95, -8.19, 20.99]], "largest_force_eV_per_A": 0.049}, "notes_on_the_results": {"warnings": ["The joined cell has rearranged, moving an atom of O in TaO₂ by 2.8 Å, and another search could end elsewhere.", "Alone, the slab of TaO₂ has rearranged, moving an atom of O by 1.4 Å. Its bare levels are that slab's, and the work is measured against it."]}, "run_times": ["structure search with the learned potential PET-MAD and D3 (195 atoms): 639 s on 16 vCPUs (AMD EPYC).", "r²SCAN+rVV10 relaxation of a slab in our DFT code, 4 runs (90 to 195 atoms): 39 to 1,716 s each on 16 vCPUs (AMD EPYC).", "r²SCAN+rVV10 single point of a slab in our DFT code (195 atoms): 203 s on 60 vCPUs (AMD EPYC).", "r²SCAN+rVV10 single point of a slab in our DFT code, 2 runs (90 to 105 atoms): 100 to 107 s each on 16 vCPUs (AMD EPYC, Intel Xeon)."]}